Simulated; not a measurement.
{"formula": "EuB6", "space_group": "Pm-3m", "property": "the elastic constants, and the bulk, shear and Young's moduli", "method": {"name": "small strains, starting from the crystal as relaxed in PBE+D3", "program": "our DFT code", "run_in": "PBE+D3", "as_run": ["Our DFT code strained the relaxed crystal, in PBE+D3."], "in_general": "The cell is strained slightly along each independent direction, its atoms are relaxed, and the elastic constants are read from the stresses, in the ground state's own method and magnetic order. The moduli are Hill's means for a dense polycrystal at 0 K. They say how a perfect crystal gives at first, and nothing of when it yields or breaks. Our DFT code, VASP or ABINIT gives the forces and stresses, and our own scripts fit the constants to them. Outside our DFT code they also relax the atoms, and they correct VASP's stress for its cutoff."}, "notes": ["Our DFT code strained the relaxed crystal, in PBE+D3."], "caution": "Some of these results are doubtful; see the notes after them.", "values": {"bulk_modulus_in_GPa": 159, "shear_modulus_in_GPa": 110, "Young's_modulus_in_GPa": 269}, "structure": {"cell": {"a": 4.122}, "sites": [["Eu", "1a", 0, 0, 0], ["B", "6f", 0.2006, 0.5, 0.5]], "relaxed_in": "PBE+D3", "starting_structure": "a measured one from the Crystallography Open Database"}, "notes_on_the_results": {"notes": ["Elastic constants in GPa (atoms relaxed under strains of about 2%): C₁₁ = 456, C₁₂ = 10.9, C₄₄ = 66.1.", "A polycrystal, by Hill's mean: bulk modulus 159 GPa, shear modulus 110 GPa, Young's modulus 269 GPa, Poisson's ratio 0.22. The crystal is so anisotropic that the mean is only a rough guide, since Reuss's and Voigt's bounds put the shear modulus between 91.9 and 129 GPa."]}, "run_times": {"this_calculation": ["Our DFT code, PBE+D3 relaxation in a fixed cell for the elastic constants, 3 runs (7 atoms, 17×17×17 k-mesh, spin-polarised): from 15 s (3 steps) to 47 s (5 steps) on 16 vCPUs (AMD EPYC), summing to 1.8 min."]}}